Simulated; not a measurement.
{"formula": "SrMgCr2O8", "space_group": "P-3m1", "property": "band gap under pressure", "method": {"name": "r²SCAN, from cells of slightly less and more volume with the shape and atoms relaxed, at 0 K", "program": "dft", "known_error": "In our tests of r²SCAN on nine mostly stiff crystals without moments, the gap's dE/d ln V was on average 1.0 eV from the measured one and its dE/dP 7 meV per GPa, though a soft crystal's error per GPa can be many times that."}, "notes": ["The remaining notes are on the crystal's structure and ground state.", "In a chromate or an alkali metal's vanadate, the gap in r²SCAN can be too wide, as four were by 15 to 23% in our tests."], "caution": "Some of these results are doubtful; see the notes after them.", "values": {"gap_slope_with_pressure_meV_per_GPa": 4.0, "gap_slope_with_log_volume_eV": -0.27, "least_direct_gap_slope_with_log_volume_eV": -0.27, "hydrostatic_bulk_modulus_GPa": 68.2}, "structure": {"cell": {"a": 5.418, "c": 6.842}, "sites": [["Sr", "1a", 0, 0, 0], ["Mg", "1b", 0, 0, 0.5], ["Cr", "2d", "1/3", "2/3", 0.2312], ["O", "2d", "1/3", "2/3", 0.9947], ["O", "6i", 0.1671, 0.8329, 0.3063]], "relaxed_in": "r²SCAN", "starting_structure": "a calculated one from the Alexandria database"}, "ground_state": {"method": "r²SCAN", "program": "dft", "energy_above_hull_meV_per_atom": 22, "band_gap_eV": 2.82, "magnetic_order": "none"}, "notes_on_the_results": {"notes": ["With 2% less and more volume (steps of 0.02 in ln V), and the shape and atoms relaxed, the pressure changes by +1.43 and −1.30 GPa, which is a bulk modulus of 68.2 GPa. Each 1% of volume changes a by 0.25% and c by 0.50%.", "The r²SCAN gap changes by +6 meV when squeezed and by −5 meV when stretched, so dE/d ln V is −0.27 eV and dE/dP is 4.0 meV per GPa.", "The least direct gap changes by +6 meV when squeezed and by −5 meV when stretched, so its dE/d ln V is −0.27 eV and its dE/dP is 4.0 meV per GPa.", "A slope of under 1 eV in the volume is within the method's error, so even its sign is unsure."]}, "run_times": {"this_property": ["r²SCAN relaxation in a fixed cell, 5 runs (12 atoms, 288 k-points): from 7 s (1 step) to 11 s (5 steps) on 16 vCPUs (AMD EPYC), summing to 47 s.", "r²SCAN single point with band energies, 3 runs (12 atoms, 72 k-points, bands at 46 k-points): 9 to 12 s each on 4 vCPUs (AMD EPYC), summing to 31 s.", "Together these used 15 vCPU-minutes."]}}